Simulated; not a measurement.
{"material": "amorphous SiO₂/largely crystalline HfO₂ with an oxide layer of 50% Dy and 50% Gd, at 3.6×10¹⁴ cations/cm²", "family": "thinner and thicker dipole layers between amorphous silica and largely crystalline hafnia", "design": {"dopant": "Dy", "codopant": "Gd", "share": 50, "cations": 4}, "added_cations_1e14_per_cm2": {"Dy": 1.81, "Gd": 1.81}, "method": "Learned potentials made this structure. NEP89 quenched the two films, and PET-MAD relaxed them, and then, with every mass set to 25 u, melted the middle of the stack at 5000 K, held it at 3200 K for 4.5 ps, cooled it to 1400 K in 9 ps and then to 100 K, and relaxed it. r²SCAN in VASP at 420 eV (PAW, Γ point, dipole correction) then relaxed it for up to 12 steps, towards 0.12 eV/Å. Atoms tagged 0 stayed where the potentials put them, and those tagged 2 moved as one body. A threshold shift is the vacuum step of a blank, which is the same stack with a layer of HfO₂, less this stack's. The learned potential is poor for open 4f shells, so it melted Y in place of Dy, and only the DFT relaxation tells the two apart. There Dy is trivalent, with its 4f electrons held in the core, so their levels are left out of the gap. The learned potential is poor for open 4f shells, so it melted Y in place of Gd, and only the DFT relaxation tells the two apart. There Gd is trivalent, with its 4f electrons held in the core, so their levels are left out of the gap. Our DFT code has no PAW file of Eu, Gd or Yb with 4f in the core, so VASP calculated these cells. The undoped ones are our DFT code's. The blank's layer has as many cations as this one. What HSE06 adds to the blank is taken from a blank with eight. No cell was tested for whether bonds still join the silica to the hafnia.", "check_against_measurements": "At this dose the method failed its check. With La, Al and Y, mean shifts from the blank were 0.165 V off, where predicting no shift gives 0.166, though the three came out in the measured order. From the stack with no layer, which wasn't the check's zero, they were 0.05 V off. The measured values were interpolated or scaled from other doses, and the other elements and quantities are unchecked at this one. Measured with Dy alone, in other stacks: about −0.25 V from a 1 nm cap, of which an unknown share reached the interface (Van Elshocht et al., Journal of Vacuum Science and Technology B 27, 209, 2009). Measured with Gd alone, in other stacks: about −0.35 V from a cap of unknown dose, though +0.11 V without the gate's silicon overlayer (Caraveo-Frescas et al., Applied Physics Letters, 2012).", "limits": "There is no silicon channel, gate metal or fixed charge, and the layer was put at the interface by hand. The potentials have no explicit long-range electrostatics. PET-MAD's energies favour large dipoles more than r²SCAN's do, so it probably exaggerates differences between layers. The slab's free faces can set its gap. The melt's height is fixed by an assumed volume for each oxide, which the added thickness mostly repeats.", "note": "This is one small glass. Its step scatters from glass to glass by 0.6 to 1.2 V, depending on the layer, so only the mean of many is a prediction. A state's shares are of its weight inside VASP's PAW spheres, and another division would give other shares.", "caution": "Some of these results are doubtful; see the notes after them.", "zero_of_the_shifts": "The blank only adds HfO₂ to HfO₂, which should shift nothing, yet its vacuum step lies 0.21 ± 0.05 V from that of the stack with no layer, for an unknown cause. So the zero of these shifts is unsure by about that much, and those from the blank were mostly more negative than the measured ones.", "threshold_shift_of_all_cells_V": {"mean": -0.305, "standard_error": 0.072, "cells": 127, "mean_from_the_stack_with_no_layer": -0.09}, "r2SCAN": {"vacuum_step_hafnia_less_silica_eV": -0.879, "slab_gap_eV": 4.439, "highest_filled_state_shares": {"O": 0.94, "Si": 0.0, "Hf": 0.04, "Dy": 0.0, "Gd": 0.02}, "lowest_empty_state_shares": {"O": 0.14, "Si": 0.0, "Hf": 0.86, "Dy": 0.0, "Gd": 0.0}, "threshold_shift_V": -0.476, "largest_force_left_eV_per_angstrom": 0.058, "dopants": {"Dy": {"effective_coordination_number": 5.7, "oxygen_bond_angstrom": 2.27, "share_of_its_oxygens_on_Si": 0.5, "share_of_its_oxygens_on_Hf": 0.58}, "Gd": {"effective_coordination_number": 4.46, "oxygen_bond_angstrom": 2.264, "share_of_its_oxygens_on_Si": 0.44, "share_of_its_oxygens_on_Hf": 0.67}}, "Si_O_Si_bridges": 43, "oxygens_on_one_Si": 10, "O_O_bonds": 0}, "structure_from_the_learned_potentials": {"cell_angstrom": [10.5, 10.5, 28.0], "elements": "O O O O O O Si Si O Si Si O Si Si O O O Si O O O O O Si O Si O O O O O O Si O O Si Si Si O Si O O O O Si O O O Si O O Si Si Si O Si O O O Si O Si O O O Si O O O Si O O O Hf O Hf O O Hf O O O O O Hf Hf O O O O O O Hf O Hf O O O O Hf O O O O O O Hf Hf Hf Hf O O Hf O O O Hf Hf O O O Hf O O O Hf Hf Hf O Hf O O O Hf Hf O O Hf O O O O O Hf Dy O O O O Gd Dy O Gd O", "tags": "0100101101011100000011111000011001011101100101010000111000100011111111112112211222121222121121121111222111121211222221222121222221211211121121111111111111", "positions_angstrom": [[6.141, 8.973, 7.405], [0.092, 3.634, 11.989], [9.391, 1.949, 9.165], [10.166, 5.298, 6.359], [0.874, 7.795, 9.983], [6.963, 2.756, 8.518], [8.346, 3.203, 9.263], [8.643, 9.668, 15.514], [1.742, 6.793, 5.587], [4.517, 8.53, 10.484], [8.683, 5.002, 6.965], [8.997, 0.262, 11.25], [8.987, 3.58, 12.194], [2.132, 9.18, 12.558], [5.403, 3.307, 6.56], [3.148, 7.397, 7.764], [1.824, 9.548, 8.088], [3.17, 6.574, 6.359], [3.683, 3.306, 8.538], [4.172, 9.455, 9.155], [6.084, 2.035, 14.431], [8.306, 4.621, 13.169], [10.436, 6.002, 11.48], [3.257, 3.61, 10.105], [4.29, 6.959, 10.179], [0.199, 6.823, 6.11], [8.494, 9.266, 6.681], [4.538, 7.1, 5.631], [6.724, 8.22, 5.11], [2.864, 2.283, 10.925], [2.071, 2.52, 13.564], [7.877, 6.436, 6.744], [0.592, 8.653, 8.675], [1.947, 4.585, 10.252], [10.077, 9.801, 9.159], [9.042, 0.404, 9.626], [10.353, 7.575, 11.225], [5.549, 0.803, 13.504], [7.638, 0.006, 8.92], [7.241, 7.544, 11.49], [4.214, 1.29, 12.795], [3.407, 5.007, 6.611], [8.854, 4.558, 8.539], [2.087, 5.24, 12.847], [5.357, 8.448, 6.048], [7.435, 7.54, 13.084], [4.016, 9.436, 6.39], [1.817, 0.24, 12.3], [8.147, 7.855, 5.899], [7.968, 3.675, 6.28], [6.979, 1.038, 6.572], [7.304, 10.127, 7.393], [2.674, 1.621, 12.42], [5.288, 5.705, 10.045], [6.666, 0.645, 12.31], [4.506, 4.257, 7.527], [0.11, 7.644, 7.512], [5.345, 5.358, 8.44], [8.455, 10.478, 14.077], [3.329, 9.028, 7.839], [9.567, 7.525, 5.131], [6.842, 2.643, 6.908], [8.126, 3.458, 10.832], [7.638, 8.39, 15.666], [3.406, 8.84, 11.623], [8.235, 0.66, 12.594], [4.581, 4.395, 10.766], [2.492, 8.731, 14.077], [6.69, 6.134, 10.77], [1.118, 4.894, 11.628], [0.644, 8.408, 12.411], [8.776, 7.892, 10.927], [10.32, 3.619, 22.888], [3.312, 9.242, 17.5], [10.384, 7.719, 18.592], [10.318, 10.309, 21.363], [5.068, 9.191, 21.075], [5.105, 5.49, 17.339], [5.185, 6.925, 18.75], [5.068, 6.469, 20.876], [5.069, 3.939, 21.066], [6.816, 3.62, 22.886], [4.714, 0.129, 17.122], [8.568, 9.194, 21.07], [4.936, 1.218, 18.669], [6.818, 5.058, 21.356], [10.321, 6.425, 22.828], [10.316, 1.176, 22.84], [2.988, 2.385, 18.404], [1.567, 9.189, 21.071], [3.271, 5.285, 19.207], [10.121, 9.102, 15.516], [1.567, 7.717, 22.46], [5.373, 2.983, 17.819], [1.494, 1.016, 18.716], [8.569, 3.944, 21.074], [8.59, 5.606, 17.2], [10.23, 10.472, 19.255], [6.073, 8.635, 11.006], [5.727, 8.141, 15.052], [5.076, 1.218, 20.879], [8.568, 6.472, 20.873], [3.315, 8.865, 22.89], [6.824, 0.469, 19.152], [3.332, 7.835, 18.989], [1.728, 10.384, 17.152], [3.515, 4.113, 17.558], [1.568, 2.47, 22.464], [6.797, 4.368, 17.526], [5.068, 7.718, 22.463], [10.033, 3.472, 15.624], [6.932, 7.879, 18.728], [10.32, 5.056, 21.357], [3.319, 6.422, 22.832], [1.573, 6.466, 20.874], [10.316, 8.866, 22.887], [3.318, 10.303, 21.362], [8.638, 6.866, 18.849], [6.817, 6.426, 22.831], [6.818, 8.867, 22.888], [8.569, 1.224, 20.879], [1.044, 7.868, 15.157], [1.57, 3.937, 21.07], [5.638, 6.284, 14.472], [3.319, 3.617, 22.887], [3.319, 5.055, 21.357], [8.567, 7.722, 22.458], [5.07, 2.472, 22.461], [3.321, 1.175, 22.831], [8.671, 1.062, 18.641], [1.564, 1.217, 20.882], [10.301, 5.258, 19.248], [4.847, 8.017, 16.805], [6.818, 10.309, 21.364], [10.108, 4.081, 17.542], [0.051, 6.233, 14.78], [1.495, 4.858, 17.25], [8.569, 2.471, 22.465], [2.029, 7.564, 16.822], [6.875, 5.35, 19.279], [6.823, 1.177, 22.839], [8.467, 0.371, 16.62], [3.503, 4.09, 15.535], [1.561, 6.609, 18.671], [8.175, 2.327, 15.284], [8.781, 2.147, 13.025], [7.02, 4.242, 15.517], [10.494, 2.352, 18.43], [8.185, 2.859, 17.663], [8.291, 6.101, 14.651], [1.436, 4.217, 14.643], [3.309, 10.463, 19.272], [5.186, 4.203, 14.236], [5.365, 9.877, 14.216]]}, "structure_after_r2SCAN": {"cell_angstrom": [10.5, 10.5, 28.0], "elements": "O O O O O O Si Si O Si Si O Si Si O O O Si O O O O O Si O Si O O O O O O Si O O Si Si Si O Si O O O O Si O O O Si O O Si Si Si O Si O O O Si O Si O O O Si O O O Si O O O Hf O Hf O O Hf O O O O O Hf Hf O O O O O O Hf O Hf O O O O Hf O O O O O O Hf Hf Hf Hf O O Hf O O O Hf Hf O O O Hf O O O Hf Hf Hf O Hf O O O Hf Hf O O Hf O O O O O Hf Dy O O O O Gd Dy O Gd O", "tags": "0100101101011100000011111000011001011101100101010000111000100011111111112112211222121222121121121111222111121211222221222121222221211211121121111111111111", "positions_angstrom": [[6.141, 8.973, 7.405], [0.023, 3.654, 11.927], [9.391, 1.949, 9.165], [10.166, 5.298, 6.359], [0.868, 7.837, 10.012], [6.963, 2.756, 8.518], [8.342, 3.2, 9.256], [8.406, 9.683, 15.436], [1.742, 6.793, 5.587], [4.511, 8.528, 10.475], [8.683, 5.002, 6.965], [8.952, 0.273, 11.244], [8.919, 3.602, 12.167], [2.149, 9.181, 12.56], [5.403, 3.307, 6.56], [3.148, 7.397, 7.764], [1.824, 9.548, 8.088], [3.17, 6.574, 6.359], [3.683, 3.306, 8.538], [4.172, 9.455, 9.155], [5.941, 2.052, 14.351], [8.238, 4.67, 13.098], [10.427, 6.017, 11.449], [3.198, 3.625, 10.077], [4.269, 6.958, 10.17], [0.199, 6.823, 6.11], [8.494, 9.266, 6.681], [4.538, 7.1, 5.631], [6.724, 8.22, 5.11], [2.713, 2.317, 10.876], [1.878, 2.474, 13.529], [7.877, 6.436, 6.744], [0.592, 8.653, 8.675], [1.904, 4.627, 10.183], [10.077, 9.801, 9.159], [9.041, 0.404, 9.625], [10.336, 7.588, 11.241], [5.432, 0.851, 13.382], [7.638, 0.006, 8.92], [7.204, 7.548, 11.48], [4.106, 1.419, 12.709], [3.407, 5.007, 6.611], [8.854, 4.558, 8.539], [2.077, 5.169, 12.795], [5.357, 8.448, 6.048], [7.312, 7.561, 13.075], [4.016, 9.436, 6.39], [1.778, 0.209, 12.225], [8.147, 7.855, 5.899], [7.968, 3.675, 6.28], [6.979, 1.038, 6.572], [7.304, 10.127, 7.393], [2.54, 1.642, 12.368], [5.26, 5.699, 10.047], [6.56, 0.75, 12.184], [4.506, 4.257, 7.527], [0.11, 7.644, 7.512], [5.345, 5.358, 8.44], [8.258, 10.504, 14.005], [3.329, 9.028, 7.839], [9.567, 7.525, 5.131], [6.842, 2.643, 6.908], [8.062, 3.457, 10.806], [7.342, 8.46, 15.603], [3.412, 8.822, 11.628], [8.119, 0.708, 12.536], [4.521, 4.4, 10.768], [2.486, 8.761, 14.092], [6.664, 6.135, 10.759], [1.082, 4.888, 11.575], [0.651, 8.373, 12.464], [8.758, 7.902, 10.972], [10.056, 3.745, 22.722], [3.048, 9.328, 17.315], [10.115, 7.784, 18.454], [10.054, 10.436, 21.197], [4.804, 9.318, 20.91], [4.855, 5.558, 17.201], [4.908, 7.01, 18.585], [4.804, 6.596, 20.711], [4.805, 4.066, 20.901], [6.552, 3.746, 22.72], [4.445, 0.218, 16.955], [8.304, 9.321, 20.904], [4.674, 1.28, 18.515], [6.554, 5.184, 21.191], [10.057, 6.552, 22.662], [10.052, 1.302, 22.674], [2.742, 2.441, 18.26], [1.303, 9.316, 20.905], [3.017, 5.386, 19.064], [9.852, 9.025, 15.385], [1.303, 7.844, 22.294], [5.127, 3.069, 17.745], [1.242, 1.089, 18.557], [8.305, 4.071, 20.908], [8.334, 5.666, 17.058], [9.98, 10.575, 19.112], [6.071, 8.645, 10.954], [5.473, 8.168, 14.902], [4.812, 1.345, 20.713], [8.304, 6.598, 20.708], [3.051, 8.992, 22.724], [6.566, 0.555, 19.01], [3.059, 7.922, 18.806], [1.48, 10.484, 16.98], [3.283, 4.174, 17.459], [1.304, 2.597, 22.299], [6.535, 4.439, 17.385], [4.804, 7.845, 22.297], [9.79, 3.574, 15.518], [6.661, 7.945, 18.572], [10.056, 5.182, 21.191], [3.055, 6.549, 22.666], [1.309, 6.593, 20.708], [10.052, 8.993, 22.721], [3.054, 10.43, 21.196], [8.363, 6.94, 18.695], [6.553, 6.552, 22.665], [6.554, 8.994, 22.723], [8.305, 1.35, 20.713], [0.848, 7.911, 14.962], [1.306, 4.064, 20.904], [5.342, 6.33, 14.296], [3.055, 3.743, 22.721], [3.055, 5.182, 21.191], [8.303, 7.848, 22.293], [4.806, 2.598, 22.295], [3.057, 1.301, 22.666], [8.419, 1.153, 18.513], [1.3, 1.344, 20.716], [10.026, 5.348, 19.099], [4.585, 8.083, 16.648], [6.554, 10.436, 21.198], [9.869, 4.161, 17.432], [-0.057, 6.238, 14.635], [1.256, 4.911, 17.133], [8.305, 2.598, 22.3], [1.741, 7.638, 16.67], [6.635, 5.437, 19.123], [6.559, 1.303, 22.673], [8.275, 0.408, 16.527], [3.281, 4.092, 15.458], [1.3, 6.708, 18.51], [7.97, 2.374, 15.215], [8.691, 2.177, 12.994], [6.764, 4.287, 15.392], [10.251, 2.42, 18.263], [7.936, 2.937, 17.545], [8.146, 6.116, 14.635], [1.244, 4.212, 14.586], [3.049, 10.53, 19.106], [4.906, 4.229, 14.054], [5.23, 9.896, 14.012]]}, "notes_on_the_results": {"known_limit": "Where our DFT code holds a lanthanide's 4f shell in the core, it uses pslibrary's PAW files with an added f projector. That projector was set by agreement with VASP, so a repeat in VASP isn't wholly independent. "}, "run_times": ["melt and quench of 2 cells with the learned potential PET-MAD, 64 runs (154 atoms): 1,922 to 4,210 s each on 4 vCPUs (AMD EPYC, Intel Xeon).", "r²SCAN relaxation in VASP, 128 runs (154 atoms): 624 to 10,352 s each on 16 vCPUs (AMD EPYC, Intel Xeon).", "HSE06 single point in VASP, 4 runs (154 atoms): 999 to 1,909 s each on 16 vCPUs (AMD EPYC, Intel Xeon)."]}